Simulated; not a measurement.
{"formula": "BaInBi", "space_group": "P3m1", "property": "refractive index and optical absorption", "method": {"name": "r²SCAN with spin–orbit coupling, by independent particles, with the shift that would give HSE06's gap without the coupling, and without excitons, local fields or phonons", "program": "dft", "known_error": "In our tests it missed 15 measured gaps of compounds of Tl, Pb or Bi by 0.4 eV on average, mostly too low, and eight refractive indices were 4% too high."}, "notes": ["Each transition is smeared by 0.1 eV, which limits how well an onset is placed.", "The remaining notes are on the crystal's structure and ground state.", "The ground state's two gaps alone don't show whether spin–orbit coupling has inverted the bands.", "Without spin–orbit coupling, the gap in r²SCAN+rVV10 of a compound of Pb, Bi or Po can be far wider than the real one, as it is in PbTe and Bi₂Te₃.", "With spin–orbit coupling a gap in r²SCAN+rVV10 is usually too narrow, unless the bands are inverted, so it needn't be nearer the real one than the gap without."], "caution": "Some of these results are doubtful; see the notes after them.", "values": {"refractive_index_at_long_wavelengths": 5.3, "electronic_permittivity": 28.0, "refractive_index_at_589_nm": 3.68, "refractive_index_at_589_nm_by_polarisation": {"across c": 3.82, "along c": 3.37}, "birefringence_at_long_wavelengths": 1.508, "birefringence_at_589_nm": 0.454, "abbe_number": null, "onset_of_direct_absorption_at_1_per_μm_eV": 0.37, "onset_above_band_gap_eV": 0.03, "onset_of_direct_absorption_at_10_per_μm_eV": 0.81, "direct_absorption_at_589_nm_per_μm": 48, "efficiency_of_an_ideal_solar_cell_0.5_μm_thick_by_direct_absorption_percent": 6.9}, "structure": {"cell": {"a": 4.881, "c": 5.402}, "sites": [["Ba", "1a", 0, 0, 0], ["In", "1b", "1/3", "2/3", 0.3742], ["Bi", "1c", "2/3", "1/3", 0.5986]], "relaxed_in": "r²SCAN+rVV10", "starting_structure": "a calculated one from the Alexandria database"}, "ground_state": {"method": "r²SCAN+rVV10", "program": "dft", "energy_above_hull_meV_per_atom": 48, "magnetic_order": "none"}, "notes_on_the_results": {"notes": ["Every transition is moved up by 0.07 eV, which without the coupling would make the least direct gap 0.69 eV, as in HSE06. The coupling narrows r²SCAN's least direct gap by 0.33 eV, to 0.30 eV, which the shift makes 0.37 eV. It narrows r²SCAN's band gap by 0.29 eV, and the same change turns the 0.63 eV in HSE06 into 0.34 eV.", "Up to 7 eV, the mean ε₂, smoothed by 0.1 eV, has a peak of 20 at 1.1 eV.", "Light of 589 nm lies above the direct gap, so the index there is the real part of a complex one, which we haven't tested and which can change fast with the wavelength. The mean index doesn't rise from 656 nm to 486, where it is 3.80 and 3.36, so it has no Abbe number.", "Sunlight (AM1.5G) offers 68.0 mA/cm² above the band gap of 0.34 eV, of which a film 500 nm thick on a mirror, with no reflection at its front, absorbs 67.3. With only the radiative loss of a perfect absorber with that gap, a film's efficiency would be 6.9%.", "Without the coupling, by the same functional and shift, absorption would reach 1 per μm at 0.69 eV, which is 0.06 eV above its band gap of 0.63 eV; at 589 nm the absorption would be 44 per μm and the index 3.99; a film's efficiency would be 20.1%.", "The coupling could be strong enough here to have inverted the bands, which this crystal's symmetry wouldn't show. If it has, this isn't an ordinary insulator's spectrum."]}, "run_times": {"this_property": ["r²SCAN single point, 2 runs (3 atoms): 5 s (5×5×5 k-mesh) and 7 s (448 k-points) on 4 vCPUs.", "r²SCAN single point with band energies, 5 runs (3 atoms, 243 k-points): from 7 s (bands at 22 k-points) to 13 s (bands at 132 k-points) on 4 vCPUs (AMD EPYC), summing to 44 s.", "HSE06 single point with band energies (3 atoms, 144 k-points, bands at 6 k-points): 19 s on 16 vCPUs (AMD EPYC).", "r²SCAN+SOC single point with band energies (3 atoms, 144 k-points, with a search for the band edges over many further k-points): 6 s on 16 vCPUs (AMD EPYC).", "r²SCAN+SOC ground state and band symmetries (3 atoms, 6×6×6 k-mesh): 14 s on 16 vCPUs (AMD EPYC).", "r²SCAN+SOC single point with independent-particle optics (3 atoms, 448 k-points, 28,672-point k-mesh for the optics, 88 bands): 7.6 min on 16 vCPUs (AMD EPYC).", "r²SCAN single point with independent-particle optics (3 atoms, 448 k-points, 28,672-point k-mesh for the optics, 44 bands): 71 s on 16 vCPUs (AMD EPYC).", "r²SCAN single point with independent-particle optics (3 atoms, 7×7×7 k-mesh, 44 bands, k·p interpolation between the k-points): 29 s on 4 vCPUs (AMD EPYC).", "Together these used 2.6 vCPU-hours."]}}